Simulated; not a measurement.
{"formula": "Zn2VO3(PO4)", "space_group": "Cm", "property": "large polarons", "method": {"name": "r²SCAN, by Fröhlich's model and Feynman's solution of it, from the band masses, the Born charges and the vibrations at Γ", "program": "dft", "known_error": "In our tests on six simple semiconductors and halides, the electrons' coupling lay within 20% of the value that follows from measurements in five (listed by Devreese, arXiv:cond-mat/0004497) and was half of it in CuCl (whose measured phonon we took from memory), and holes, edges of d or f bands and compounds of Pb, Bi or Po weren't tested."}, "notes": ["Masses are in electron masses, at the polar phonons' energy from each band edge, and α is the Fröhlich coupling. The model leaves out short-range forces, which can trap a carrier whatever its α.", "Here k is in the reciprocal vectors of the cell that is given.", "The remaining notes are on the crystal's structure and ground state.", "In our tests on thirteen oxides of pentavalent V, the gap in r²SCAN was from 13% narrower than the measured one to 30% wider, and more often wider."], "values": {"electron_frohlich_coupling": 7.47, "electron_polaron_binding_meV": null, "electron_polaron_mass_m_e": null, "hole_frohlich_coupling": 4.13, "hole_polaron_binding_meV": 257, "hole_polaron_mass_m_e": 5.4, "mean_longitudinal_polar_phonon_meV": 58}, "structure": {"cell": {"a": 6.43, "b": 8.359, "c": 4.78, "beta": 104.33}, "sites": [["Zn", "4b", 0, 0.1913, 0], ["V", "2a", 0.2612, 0, 0.596], ["P", "2a", 0.7231, 0, 0.4063], ["O", "2a", 0.1135, 0, 0.2444], ["O", "2a", 0.5249, 0, 0.5378], ["O", "2a", 0.9164, 0, 0.6752], ["O", "4b", 0.221, 0.3487, 0.2261], ["O", "4b", 0.2645, 0.1706, 0.7902]], "relaxed_in": "r²SCAN", "starting_structure": "a calculated one from the Open Quantum Materials Database"}, "ground_state": {"method": "r²SCAN", "program": "dft", "energy_above_hull_meV_per_atom": 6, "magnetic_order": "none"}, "notes_on_the_results": {"notes": ["ε∞ is 4.01 and ε₀ is 15.0, and 1/ε∞ − 1/ε₀, as a mean over directions, is 0.178. The longitudinal polar modes that screen most lie between 18 and 139 meV. One mean stands for them only roughly.", "Electrons, at Γ: the conductivity mass is 7.1, and α uses ⟨√m⟩² = 6.5. Summed over the polar modes, α is 7.47, and with a mean phonon of 59 meV the length √(ħ/2mω) is 3.2 Å. The polaron is bound by 518 meV, and its mass is 160. The polaron's binding and mass count as no value, since so strongly coupled a carrier may well trap itself and hop, which a large polaron's model doesn't describe. Many carriers would lie further from the edge than the band was followed, so the conductivity mass and the polaron's mass are rough.", "Holes, at the zone-boundary point k = (0, 0, 0.5): the conductivity mass is 1.7, and α uses ⟨√m⟩² = 2.0. Summed over the polar modes, α is 4.13, and with a mean phonon of 59 meV the length √(ħ/2mω) is 5.8 Å. The polaron is bound by 257 meV, and its mass is 5.4. With the band's anisotropy, the coupling adds to the polaron's mass, to first order, as α = 4.73 would in a round band. By direction and band, the masses run from about 1.0 to 5.8 or more, so one mass stands for them only roughly. So heavy a carrier, with so short a length, may really be a small polaron, which this model doesn't describe.", "Each band within 0.12 eV of an edge is calculated out to 0.4 Å⁻¹ from it, and interpolated smoothly between the calculated directions. The conductivity mass is from the carriers' mean squared speed in those bands, by Boltzmann's weights. Their kT is set to two fifths of the phonons' energy, so that a parabolic band's current would be carried at that energy.", "For the coupling and the range of masses, a band is taken as a parabola in each direction, which understates α and the polaron's mass where it flattens further out. Where it doesn't reach the phonons' energy, the parabola is fitted where it comes nearest to that, and is rough. In the coupling, a split-off band counts by its Boltzmann factor at 300 K, or is left out if it's over 0.04 eV away and flat in some direction. A polaron's mass is the conductivity mass times the factor that Feynman's whole solution gives for the ellipsoid that best fits its band."]}, "run_times": {"this_property": ["r²SCAN DFPT Γ-point phonons, permittivity and Born charges with their ground state (11 atoms, 147 k-points, further k-points of its own for the field's response): 60 s on 16 vCPUs (Intel Xeon).", "r²SCAN single point with band energies, 2 runs (11 atoms, 80 k-points, bands at 105 k-points): 22 to 23 s each on 4 vCPUs (Intel Xeon).", "Together these used 19 vCPU-minutes."]}}